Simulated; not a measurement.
{"formula": "CdSe", "space_group": "P6_3mc", "property": "self-trapping of a carrier as a small polaron", "of": {"carrier": "hole"}, "method": {"name": "r²SCAN+rVV10 supercell at one k-point, searched from several distortions in PBEsol, with the carrier's self-interaction avoided by taking its energy from an orbital of the distorted, neutral cell and its forces from a run with a twentieth of it", "program": "VASP 6.6.1, with our DFT code for the permittivities", "known_error": "In 34 cases in oxides and halides, of which only three were free holes, it agreed with measurement on whether a carrier traps itself."}, "notes": ["The remaining notes are on the crystal's structure and ground state.", "A crystal with this formula and space group has been made, but this one began from another, predicted structure, and needn't have the same arrangement of atoms."], "caution": "Some of these results are doubtful; see the notes after them.", "structure": {"cell": {"a": 4.316, "c": 14.081}, "sites": [["Cd", "2a", 0, 0, 0], ["Cd", "2b", "1/3", "2/3", 0.2501], ["Se", "2a", 0, 0, 0.1877], ["Se", "2b", "1/3", "2/3", 0.4379]], "relaxed_in": "r²SCAN+rVV10", "starting_structure": "a calculated one from the Open Quantum Materials Database"}, "values": {"trapping_energy_eV": 0.0}, "ground_state": {"method": "r²SCAN+rVV10", "program": "our DFT code", "energy_above_hull_meV_per_atom": 0, "magnetic_order": "none"}, "notes_on_the_results": {"notes": ["The supercell has 56 atoms, and its images lie 11.4 Å apart. In that cell, at one mean-value k-point, away from Γ, VASP relaxed two starting distortions with PBEsol, in which none bound the hole, and then the likeliest of them with r²SCAN+rVV10. In r²SCAN+rVV10, at that k-point, the undistorted cell's highest filled orbital is 83% on Se and 17% on Cd, counting only what lies within spheres about the atoms.", "No self-trapped hole was found. From the likeliest starting structure it spread too far to count as localised in both functionals, even when the forces that it exerts on the atoms were artificially increased. So the trapping energy is given as 0. A large polaron, wider than the cell, isn't ruled out.", "A starting distortion around a single atom was calculated for Se, and for no other element. The valence-band top is mixed with Cd's 4d levels, which r²SCAN+rVV10 puts too high. That favours a free hole, so a hole that would trap itself may have been missed.", "The remaining notes are on the crystal's structure and ground state.", "At its size, the gap in r²SCAN+rVV10 is typically 20 to 40% too narrow, by our tests, and can be under half the real one."]}, "run_times": {"this_property": ["Our DFT code, r²SCAN single point, 2 runs (8 atoms): 8 s (54 k-points) and 14 s (243 k-points) on 4 vCPUs (AMD EPYC).", "Our DFT code, r²SCAN single point with band energies, 2 runs (8 atoms, 54 k-points): 9 s (bands at 3 k-points) and 13 s (bands at 46 k-points) on 4 vCPUs (AMD EPYC).", "Our DFT code, r²SCAN DFPT Γ-point phonons, permittivity and Born charges with their ground state (8 atoms, 147 k-points, 400-point k-mesh for the density and further k-points of its own for the field's response): 86 s on 16 vCPUs (AMD EPYC).", "pydefect, finite-size charge corrections: 3 s on 4 vCPUs (AMD EPYC)."]}}